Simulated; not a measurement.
{"formula": "NiRu4Ir4", "space_group": "I4/mmm", "property": "Bader charges", "method": {"name": "r²SCAN, with Bader's analysis of the density", "program": "our DFT code", "known_error": "In our tests on over 100 crystals, our DFT code's and VASP's mean charges of an element differed by 0.01 e in the median, and by about 0.3 e at most, in perchlorates, where our DFT code's match a calculation with all the electrons."}, "notes": ["A Bader charge is not an oxidation state: in a salt it's usually smaller, and in an alloy it also counts how the atoms share the space.", "Our own script averages the atoms' charges, and gives any maximum of the density on a bond between two like atoms of a non-metal or metalloid to those atoms.", "Electrons between the atoms, as in an electride, count as an atom's unless the density has a maximum there.", "The values leave out spin–orbit coupling."], "values": {"mean_charges_e": {"Ni": 0.2, "Ru": 0.21, "Ir": -0.26}, "mean_basin_volumes_Å3": {"Ni": 10.3, "Ru": 12.7, "Ir": 15.2}}, "structure": {"cell": {"a": 8.04, "c": 3.774}, "sites": [["Ni", "2a", 0, 0, 0], ["Ru", "8i", 0.3391, 0, 0], ["Ir", "8h", 0.3325, 0.3325, 0]], "relaxed_in": "r²SCAN", "starting_structure": "a calculated one from the Alexandria database"}, "ground_state": {"method": "r²SCAN", "program": "our DFT code", "energy_above_hull_meV_per_atom": 47, "magnetic_order": "none"}, "run_times": {"this_property": ["Our DFT code, r²SCAN single point with Bader charges (9 atoms, 648 k-points): 43 s on 4 vCPUs (Intel Xeon)."]}}